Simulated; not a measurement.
{"formula": "Zr2TiFe4As4", "space_group": "Pm", "property": "altermagnetism and spin splitting", "method": {"name": "r²SCAN", "program": "dft", "known_error": "Its classing of a given order agreed with a second analysis for all 137 antiferromagnets in our tests, so it is as sure as the calculated order and structure."}, "notes": ["These values belong to the calculated collinear order, which may well not be the real one, and another order would have others.", "In the calculated order, spins are parallel out to 3.68 Å, and opposed in all of the Fe1–Fe2 pairs at 4.31 Å and in none of the Fe3–Fe4 pairs at 4.40 Å. An element's sites are numbered as they come in the structure. The real crystal's pattern can be another.", "The remaining notes are on the crystal's structure and ground state.", "r²SCAN puts the magnetic metals Cr, Fe and Co too low in energy beside many of their compounds, so one that has been made can seem unstable, most of all where that element is among its competing phases.", "r²SCAN can give a metal moments that are too large, or that the real one lacks, and can choose the wrong order."], "values": {"is_altermagnet": false, "largest_spin_moment_within_a_sphere_μB": 2.62}, "structure": {"cell": {"a": 6.423, "b": 3.68, "c": 7.578, "beta": 90.5}, "sites": [["Zr", "1a", 0, 0, 0], ["Zr", "1b", 0.1036, 0.5, 0.3501], ["Ti", "1a", 0.5072, 0, 0.8492], ["Fe", "1a", 0.4271, 0, 0.2289], ["Fe", "1a", 0.944, 0, 0.6208], ["Fe", "1b", 0.179, 0.5, 0.7224], ["Fe", "1b", 0.6867, 0.5, 0.1234], ["As", "1a", 0.3349, 0, 0.5465], ["As", "1a", 0.7876, 0, 0.325], ["As", "1b", 0.3138, 0.5, 0.0297], ["As", "1b", 0.7861, 0.5, 0.791]], "relaxed_in": "r²SCAN", "starting_structure": "a calculated one from the Open Quantum Materials Database"}, "ground_state": {"method": "r²SCAN", "program": "dft", "energy_above_hull_meV_per_atom": 82, "magnetic_order": "antiferromagnetic"}, "notes_on_the_results": {"notes": ["It isn't an altermagnet, since a translation takes one spin's atoms to the other's, which makes the two spins' bands the same at every k-point. None of the orders that were searched is one."]}}